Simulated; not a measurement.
{"formula": "MgMn3Rh4", "space_group": "Pmmm", "property": "electric field gradients and quadrupole couplings", "method": {"name": "r²SCAN", "program": "dft", "known_error": "In our tests on 74 crystals, none a known magnet or with a U, 83 quadrupole couplings lay typically 10% from the measured ones, but small ones can be far off, and in four salts with nearly degenerate d orbitals Fe's Mössbauer splittings were mostly 1.6 to 3 times too large."}, "notes": ["The gradients are for atoms at rest. Vzz is the tensor's principal value of largest size. A coupling is the size of eQVzz/h, for the isotope's tabulated quadrupole moment Q (Stone, IAEA, INDC(NDS)-0833, 2021). A site's number counts its element's sites in the structure's order.", "The gradients are those of the magnetic state, whose order, uneven filling of the orbitals or slight distortion can give a site a gradient or an asymmetry that the structure's symmetry forbids. Where it makes a site's atoms differ, the largest is given. An NQR line leaves out the hyperfine field of that order, which would split it.", "The remaining notes are on the crystal's structure and ground state.", "r²SCAN can give a metal moments that are too large, or that the real one lacks, and can choose the wrong order.", "r²SCAN's large moments on Mn made several metals' volumes over 5% too large in our tests."], "caution": "Some of these results are doubtful; see the notes after them.", "values": {"sites": {"Mg": {"Vzz_1e21_V_per_m2": -0.08, "asymmetry": 0.18, "isotope": "25Mg", "quadrupole_coupling_size_MHz": 0.365, "highest_NQR_line_MHz": 0.109}, "Mn1": {"Vzz_1e21_V_per_m2": 0.93, "asymmetry": 0.86, "Vzz_axis": "along b", "isotope": "55Mn", "quadrupole_coupling_size_MHz": 7.4, "highest_NQR_line_MHz": 2.0}, "Mn2": {"Vzz_1e21_V_per_m2": 0.55, "asymmetry": 0.88, "Vzz_axis": "along b", "isotope": "55Mn", "quadrupole_coupling_size_MHz": 4.43, "highest_NQR_line_MHz": 1.19}, "Rh1": {"Vzz_1e21_V_per_m2": null}, "Rh2": {"Vzz_1e21_V_per_m2": -0.87, "asymmetry": 0.79}, "Rh3": {"Vzz_1e21_V_per_m2": 1.74, "asymmetry": 0.97}}}, "structure": {"cell": {"a": 3.053, "b": 4.276, "c": 8.618}, "sites": [["Mg", "1a", 0, 0, 0], ["Mn", "1c", 0, 0, 0.5], ["Mn", "2r", 0, 0.5, 0.2507], ["Rh", "1f", 0.5, 0.5, 0], ["Rh", "1h", 0.5, 0.5, 0.5], ["Rh", "2s", 0.5, 0, 0.2537]], "relaxed_in": "r²SCAN", "starting_structure": "a calculated one from the Alexandria database"}, "ground_state": {"method": "r²SCAN", "program": "dft", "energy_above_hull_meV_per_atom": 0, "magnetic_order": "antiferromagnetic"}, "notes_on_the_results": {"notes": ["In 10²¹ V/m², Vzz comes out as −0.22 (asymmetry 0.97) at Rh1. That isn't given as a value, since it changes much with the k-points.", "At Mn1, a coarser mesh of k-points changes the gradient by 11%.", "By Löwdin's projections, Mn1's d orbitals hold 5.51 electrons, and dxy + dx²−y² − (dxz + dyz)/2 − dz² is +0.03, with z along the axis of Vzz; Mn2's d orbitals hold 5.50 electrons, and dxy + dx²−y² − (dxz + dyz)/2 − dz² is +0.03, with z along the axis of Vzz. These counts move charge from anions to cations, so they compare only between sites with like neighbours, and to about 0.03 electron. A positive imbalance makes Vzz more positive, but uneven p orbitals, which aren't counted, often outweigh it.", "At Mg, Rh2 and Rh3, a coarser mesh of k-points may change the gradient by up to a quarter, or by 0.04 × 10²¹ V/m² where it is small.", "Where the asymmetry is near 1, Vzz's sign and axis say little."]}, "run_times": {"this_property": ["r²SCAN single point with electric field gradients, 2 runs (16 atoms, spin-polarised): 40 s (396 k-points) and 70 s (864 k-points) on 16 vCPUs (AMD EPYC).", "r²SCAN single point (16 atoms, 396 k-points, spin-polarised): 50 s on 16 vCPUs (AMD EPYC).", "Together these used 43 vCPU-minutes."]}}